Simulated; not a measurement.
{"what": "Modifying a surface, as before an etch: OH replaced by F, on hydroxylated monoclinic HfO₂(-111), with 2.3 terminal OH and 2.3 bridging OH per nm²", "coverage": "6 exchanges in the cell, which is 4.6 per nm², or 2 for each (1×1) cell of the unreconstructed face", "series": "The coverage changes, through 1, 2, 4 and 6 in the cell.", "method": "Plane-wave PAW DFT in our DFT code, with a smooth cutoff centred on 570 eV, a Γ-centred 2×2 mesh, a dipole correction, and Gaussian smearing of 0.02 eV, extrapolated to zero. Slabs and gases were relaxed in r²SCAN+rVV10. RPBE, rev-vdW-DF2 and HSE06 are single points on the r²SCAN+rVV10 structures and lattice, and of those only rev-vdW-DF2 has dispersion. The cell keeps the untreated lattice, so a modified layer can be strained. Energies have no zero-point, thermal or spin–orbit terms, and none is a barrier. Each slab's energy had a search for lower electronic states, spin-polarised ones included (a lighter one in HSE06). Each gas is the lowest of a few shapes, in each functional's own lowest spin, which needn't be the measured ground state.", "starting_surface": "Hf₃₆H₁₂O₇₈, over 131.0 Å². The slab was cut from the bulk crystal, with 3 trilayers, of which the lowest is held. Water was split on it, at places that were sought with the learned potential PET-MAD and ranked in r²SCAN+rVV10. Its back has the same ending, which is held too. A terminal OH can lean over to bridge two Hf at almost no change of energy, so an adsorbate can move it. On the like face of ZrO₂ every OH is bridging.", "search": "Basin hopping with short anneals, on the learned potentials PET-MAD-XS and PET-MAD-S (1.6), which have no spin, tried 10,182 structures, with the added atoms on the surface, in its bonds and beneath it. The lowest structures on like materials and with other added elements were also tried here, first on a learned potential. The surface's own atoms could move, but none was added or lost beyond the exchange, which fixes only the net composition. A structure didn't count if a molecule had come off (but for a hydride that hydrogen bonds hold), if two like added atoms had bonded, if one lay among the held atoms, or if it stood over 6 Å above the starting top. DFT calculated 16 of them and relaxed 15, with PET-MAD-S choosing the optimiser's steps. The lowest in this cell needn't be the real surface's form, nor one that it can reach.", "known_errors": "This surface's values haven't been checked against measurements. On elemental metals, r²SCAN+rVV10 overbound 14 measured adatoms by a mean 12% of their bonds (0.41 eV), and RPBE erred by 5%. Against nine measured enthalpies of reactions among main-group gases, the bare electronic energies were off by a mean 2% (0.16 eV) in r²SCAN+rVV10, 8% in RPBE, 5% in rev-vdW-DF2 and 2% in HSE06. Against four of tungsten's fluorides, which also lack spin–orbit coupling, r²SCAN+rVV10 overbound by a mean 7% (0.9 eV). Removal energies haven't been checked against measurements, and aren't etch rates. They can jump by several eV between coverages, with how well the hole heals. Of about 1,600 whose remaining atoms another calculation also reached, a fifth were over 10% lower with the rest in its lowest known form. RPBE's removal energies can be far below the others'. In one test each on Si, TiN and HfO₂, relaxing the slabs in RPBE at its own volume raised them by 1, 5 and 19% (up to 0.65 eV), which closed under a fifth of that difference. A second search, twice as hard and from another seed, ended over 0.05 eV a cell above or below the first in 3 of 78 plain overlayers, and in 33 of 76 rebuilt layers. Those 33 differed by a median 3% of the mean reaction energy (0.04 eV), and four by over 10%. On the same structures and one k-point, VASP differed from our DFT code by a mean 0.7% in both 173 reaction energies (0.01 eV) and 100 removal energies (0.03 eV).", "lowest_structure_in_r²SCAN+rVV10": "The added atoms lie on the surface, and break none of its back bonds.", "reaction_energies_eV (negative is downhill)": [{"reaction": "OH(surface) + HF(g) → F(surface) + H₂O(g)", "mean_from_the_starting_surface": {"r²SCAN+rVV10": -0.44, "RPBE": -0.47, "rev-vdW-DF2": -0.39, "HSE06": -0.43}, "methods_on_its_sign": "they agree", "mean_from_4_to_6_in_the_cell": {"r²SCAN+rVV10": -0.36, "RPBE": -0.31, "rev-vdW-DF2": -0.31, "HSE06": -0.3}}, {"reaction": "OH(surface) + 1/2 F₂(g) → F(surface) + 1/2 O₂(g) + 1/2 H₂(g)", "mean_from_the_starting_surface": {"r²SCAN+rVV10": -0.77, "RPBE": -0.8, "rev-vdW-DF2": -0.68, "HSE06": -0.72}, "methods_on_its_sign": "they agree"}], "taking_off_an_atom": {"about": "The energy to take one atom of the surface into the gas, alone or with ligands from within 5 Å. PET-MAD-S ranked up to 12 unlike atoms that have enough within that reach, mostly with only their own and the nearest others, and DFT relaxed what the easiest of those left behind. That had no further search, so each value is an upper bound on its reaction's energy in this cell. A lone atom was taken from a modified site. Bonds and moves are net changes, since a like atom can drop into the hole. Only these products were tried.", "from_this_surface": [{"leaves_as": "HfF₄(g)", "its_unpaired_electrons_in_r²SCAN+rVV10": 0, "energy_eV": {"r²SCAN+rVV10": 8.95, "RPBE": 4.87, "rev-vdW-DF2": 7.66, "HSE06": 7.37}, "methods_on_the_sign": "they agree", "bonds_cut": {"Hf–F": 6, "Hf–O": 6}, "its_ligands": "It had none of its 4 ligands, and took 4 from other atoms.", "atoms_tried": 2, "largest_move_of_the_rest_Å": 1.58}]}, "the_modified_layer": {"about": "All in r²SCAN+rVV10, as means over each group. For the surface's own atoms, two numbers are the values before and after the modification. Bonds are judged by distance. A back bond joins two of the starting surface's atoms, other than H and terminal groups, and counts as broken once it's 25% longer or another atom has gone into it. ICOHP (more negative for a stronger covalent bond, and not a bond energy) and the bond order ICOBI come from our DFT code's own, still provisional projection, and compare only between bonds of the same elements. Bader's charges are left out where their basins are in doubt. Löwdin's depend on the projection, and show only trends.", "added_atoms": [{"atoms": "3 F, bonded to 2 Hf", "height_over_those_Å": 1.26, "Bader_charge_e": -0.77, "Löwdin_charge_e": -0.46, "F–Hf": {"length_Å": 2.136, "range_Å": [2.11, 2.16], "ICOHP_eV": -3.94, "ICOBI": 0.41}}, {"atoms": "3 F, bonded to 1 Hf", "height_over_those_Å": 1.59, "Bader_charge_e": -0.78, "Löwdin_charge_e": -0.51, "F–Hf": {"length_Å": 2.063, "ICOHP_eV": -4.75, "ICOBI": 0.51}}], "lowest_and_highest_added_atom_over_the_starting_top_Å": [-1.22, -0.97], "mean_distance_to_the_nearest_like_added_atom_Å": {"F": 3.45}, "the_surface's_atoms": [{"atoms": "9 Hf, bonded to 1 F of the added atoms", "rise_Å": -0.01, "Bader_charge_e": [2.72, 2.75], "change_of_Löwdin_charge_e": 0.06, "back_bonds_an_atom": {"before": 6.3, "kept": 5.7, "lost_in_the_exchange": 0.7}, "kept_back_bonds": {"to": "O", "length_Å": [2.149, 2.147], "ICOHP_eV": [-4.42, -4.42], "ICOBI": [0.534, 0.542]}}], "broken_back_bonds_in_the_cell": 0}, "levels_eV": {"about": "The edges are the highest filled and lowest empty levels on the mesh, from the vacuum over the top face. The whole slab's are often states of its untreated back. They are a thin slab's, which may be surface states, and aren't the bulk's ionisation energy or electron affinity.", "edges": {"r²SCAN+rVV10": {"before": {"whole_slab": [-7.01, -2.14]}, "after": {"whole_slab": [-7.36, -2.48]}}, "HSE06": {"before": {"whole_slab": [-7.74, -1.76]}, "after": {"whole_slab": [-8.07, -2.08]}}}, "rise_of_the_vacuum_level_over_the_held_atoms'_potential": {"r²SCAN+rVV10": 0.36, "RPBE": 0.34, "rev-vdW-DF2": 0.37, "HSE06": 0.34}}, "other_structures": {"others_that_r²SCAN+rVV10_relaxed_to_within_0.01_to_0.2_eV_a_cell": 3, "some_with_other_sites_or_bonds (which needn't be the next lowest)": [{"r²SCAN+rVV10_energy_above_this_one_eV_a_cell": 0.08, "added_atoms": "5 F bonded to 2 Hf; 1 F bonded to 1 Hf. Broken bonds of the surface's own: 0."}, {"r²SCAN+rVV10_energy_above_this_one_eV_a_cell": 0.74, "added_atoms": "3 F bonded to 2 Hf; 2 F bonded to 1 Hf; 1 F bonded to 3 Hf, with at least one of those over 0.6 Å above it. Broken bonds of the surface's own: 0."}]}, "structure": {"about": "Relaxed in r²SCAN+rVV10, in Cartesian Å, and without its 81 deepest atoms.", "cell": [[11.87, 0.0, 0.0], [-4.945, 11.033, 0.0], [0.0, 0.0, 31.0]], "added": ["F 8.30 3.20 12.31", "F 2.69 6.87 12.31", "F -2.91 10.55 12.31", "F 0.38 2.54 12.07", "F 6.65 6.22 12.07", "F 1.04 9.90 12.07"], "others": ["O 3.31 1.71 11.50", "O -2.30 5.38 11.50", "O 3.97 9.06 11.50", "O 9.74 1.51 11.29", "O 4.13 5.19 11.29", "O -1.47 8.87 11.29", "O 6.43 8.82 11.23", "O 5.77 1.46 11.23", "O 0.16 5.14 11.23", "Hf -0.66 10.85 11.14", "Hf 4.95 7.17 11.14", "Hf -1.32 3.49 11.14", "Hf 4.54 3.23 10.79", "Hf 5.20 10.59 10.79", "Hf -1.06 6.91 10.79", "Hf 7.66 2.04 10.73", "Hf 2.06 5.72 10.73", "Hf -3.55 9.40 10.73", "O 0.23 0.16 10.54", "O 6.49 3.84 10.54", "O 0.89 7.52 10.54", "Hf 2.17 9.08 10.47", "Hf 7.78 5.41 10.47", "Hf 1.51 1.73 10.47", "O 2.43 3.71 10.10", "O -3.18 7.39 10.10", "O 8.03 0.03 10.10", "O 8.93 3.59 9.83", "O 3.33 7.27 9.83", "O -2.28 10.95 9.83", "O 0.44 10.17 9.60", "O 6.05 6.49 9.60", "O -0.22 2.81 9.60"]}, "run_times": ["r²SCAN+rVV10 relaxation of the starting surface in our DFT code, with other functionals' single points (126 atoms): 916 s on 16 vCPUs (AMD EPYC).", "r²SCAN+rVV10 relaxations of a gas in our DFT code, with other functionals' single points, 6 runs (2 to 5 atoms): 29 to 1,851 s each on 8 vCPUs (AMD EPYC).", "r²SCAN+rVV10 relaxations with the treatment undone, in our DFT code (126 atoms): 489 s on 16 vCPUs (AMD EPYC).", "HSE06 single points in our DFT code, from r²SCAN+rVV10's states (126 atoms): 82 s on one H100.", "basin hopping on the learned potentials PET-MAD-XS and PET-MAD-S (1.6), 2 runs (120 atoms): 1,445 to 1,604 s each on 16 vCPUs (AMD EPYC).", "r²SCAN+rVV10 relaxations of a coverage's candidates in our DFT code, with other functionals' single points (120 atoms): 4,030 s on 16 vCPUs (AMD EPYC).", "relaxations with a learned potential, and not DFT, 2 runs (120 atoms): 2 to 3 s each on one shared H100.", "r²SCAN+rVV10 relaxations of the surfaces that products leave behind, in our DFT code, with other functionals' single points (115 atoms): 742 s on 16 vCPUs (AMD EPYC).", "HSE06 single points in our DFT code, from r²SCAN+rVV10's states (120 atoms): 116 s on one H200."]}